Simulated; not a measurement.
{"formula": "Mg2CoCr3S8", "space_group": "R-3m", "property": "magnetic ordering temperature, exchange couplings and magnons", "method": {"name": "r²SCAN fit to collinear orders' energies, with a classical Monte Carlo", "program": "The DFT code and UppASD 6.0.2", "known_error": "On insulators in our tests, it came within a quarter of the measured ordering temperature for 8 of 17, and was mostly too high."}, "notes": ["The couplings are from the energies of collinear orders, with the relaxed crystal held. 14 runs were made, in cells of up to 28 atoms. The k-meshes have 24 to 50 points.", "The magnons are from linear spin-wave theory without anisotropy.", "The Curie–Weiss temperature is much rougher than an ordering temperature, and can have the wrong sign where couplings compete.", "A coupling's neighbours are the number of such pairs that an atom of its first site has, on average.", "With the same couplings, quantum spins S would have mean-field and Curie–Weiss temperatures (S + 1)/S times as large as these classical ones.", "For Cr, Mn, Fe and Ni, r²SCAN's couplings are about 1.2 to 2.2 times too strong (judging by Alaei et al., arXiv:2504.15764). Classical spins order too low, which partly hides that in the temperature.", "The remaining notes are on the crystal's structure and ground state.", "r²SCAN can choose the wrong magnetic order, or give one to a crystal that really has none."], "caution": "Some of these results are doubtful; see the notes after them.", "values": {"neel_temperature_K": 79, "mean_field_temperature_K": 145, "curie_weiss_temperature_K": 114, "model_keeps_the_order": true, "magnon_bandwidth_meV": 43, "fastest_magnon_speed_km_per_s": 2.4, "mean_spins_with_what_they_induce_μB": {"Cr": 3.0}, "chief_couplings": [{"pair": "Cr–Cr", "distance_Å": 3.57, "neighbours": 4, "spins": "parallel", "J_meV": 10.0}, {"pair": "Cr–Cr", "distance_Å": 6.16, "neighbours": 4, "spins": "opposed", "J_meV": 0.5}, {"pair": "Cr–Cr", "distance_Å": 7.12, "neighbours": 2, "spins": "opposed", "J_meV": -2.1}, {"pair": "Cr–Cr", "distance_Å": 7.12, "neighbours": 4, "spins": "opposed", "J_meV": -0.45}, {"pair": "Cr–Cr", "distance_Å": 7.14, "neighbours": 4, "spins": "parallel", "J_meV": -1.6}]}, "structure": {"cell": {"a": 7.137, "c": 17.413}, "sites": [["Mg", "6c", 0, 0, 0.3748], ["Co", "3a", 0, 0, 0], ["Cr", "9d", 0.5, 0, 0.5], ["S", "6c", 0, 0, 0.2374], ["S", "18h", 0.146, 0.854, 0.0841]], "relaxed_in": "r²SCAN", "starting_structure": "a calculated one from the Materials Project"}, "ground_state": {"method": "r²SCAN", "program": "dft", "energy_above_hull_meV_per_atom": 37, "magnetic_order": "antiferromagnetic"}, "notes_on_the_results": {"notes": ["They are fitted to E = −Σ J e·e over pairs of unit vectors, so a positive J favours parallel spins. There are 7 couplings, out to 7.1 Å, which take in those of longer bonds. Of the couplings, 2 are too small to tell from none, and taken as none. The fit misses the energies by 0.38 meV per spin, where those energies span 32 meV per spin. So large a misfit could hide weak couplings that matter, so the results are rough.", "All of one atom's couplings add up to: Cr +37.6 meV. In such a sum each counts as positive where it favours this order. In the model, parallel spins lie 4.0 meV per spin above this order, with the structure held.", "In the model this order is stable against every small turn, so no spiral, canting or other order lies lower.", "The remaining notes are on the crystal's structure and ground state.", "Without a U, the gap in r²SCAN of a compound with moments on an open d shell can be several times too narrow."]}, "run_times": {"this_property": ["r²SCAN single point, 4 runs (spin-polarised): from 12 s to 22 s (both of those: 14 atoms, 50 k-points) on 4 vCPUs (AMD EPYC), summing to 71 s.", "r²SCAN single point, 10 runs (28 atoms, spin-polarised): from 11 s to 19 s (both of those: 24 k-points) on 16 vCPUs (AMD EPYC), summing to 2.4 min.", "UppASD, classical Heisenberg Monte Carlo temperature scan with the model's ground state and spin waves (6 spins and 54 couplings per cell, supercells of some thousands of spins): 35 s on 16 vCPUs (AMD EPYC).", "Together these used 53 vCPU-minutes."]}}